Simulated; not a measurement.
{"formula": "Sr3Pd20Si6", "space_group": "Fm-3m", "property": "plasma frequency and Fermi velocity", "method": {"name": "r²SCAN", "program": "The DFT code and BoltzTraP2 26.3.1", "known_error": "In our tests on 28 metals, its plasma frequencies missed the measured ones by 13% in the median and were mostly too high, most of all in the magnets Fe and FeSn, at 1.7 and 2.6 times the measured."}, "notes": ["BoltzTraP2 interpolated the bands from 5456 irreducible k-points. The sums over the Fermi surface are at 300 K, without spin–orbit coupling. The plasma frequency is Drude's, unscreened. All electrons are taken to have one mean free path λ, which isn't calculated. Correlations that make electrons heavier are left out."], "values": {"plasma_frequency_eV": 3.03, "rms_fermi_velocity_1e5_m_per_s": 4.14, "resistivity_times_mean_free_path_1e-16_ohm_m2": 23.5}, "structure": {"cell": {"a": 12.349}, "sites": [["Sr", "4a", 0, 0, 0], ["Sr", "8c", 0.25, 0.25, 0.25], ["Pd", "32f", 0.387, 0.387, 0.387], ["Pd", "48h", 0, 0.1735, 0.1735], ["Si", "24e", 0.2678, 0, 0]], "relaxed_in": "r²SCAN", "starting_structure": "a calculated one from the Alexandria database"}, "ground_state": {"method": "r²SCAN", "program": "dft", "energy_above_hull_meV_per_atom": 0, "magnetic_order": "none"}, "notes_on_the_results": {"notes": ["On their own k-mesh, these sums have 0.33 states per eV and atom at the Fermi level."]}, "run_times": {"this_property": ["r²SCAN single point with band energies, 32 runs (29 atoms, 5×5×5 k-mesh): from 9 s (bands at 16 k-points) to 3.6 min (bands at 405 k-points) on 16 vCPUs, summing to 71 min.", "BoltzTraP2, band interpolation and Boltzmann transport, 7 runs (29 atoms, 8 bands): from 3 s (16 irreducible k-points) to 80 s (2,024 irreducible k-points) on 4 vCPUs (AMD EPYC), summing to 1.9 min.", "BoltzTraP2, band interpolation and Boltzmann transport (29 atoms, 8 bands, 5,456 irreducible k-points): 6.0 min on 32 vCPUs (AMD EPYC).", "Together these used 22 vCPU-hours."]}}